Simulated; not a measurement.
{"formula": "Ba2FeAs2", "space_group": "Ibam", "property": "relaxed structure and formation energy", "method": {"name": "r²SCAN+rVV10", "program": "dft"}, "notes": ["A learned potential took the relaxation's first steps, and DFT finished it. No distortion of lower symmetry was looked for, except any that an order of spins or orbitals brings, so the crystal may be unstable against one.", "The hull is built from a list of measured and predicted phases of these elements, in the same method. Most of those were relaxed by a learned potential and then loosely by DFT, which in a few left the potential's cell as it was.", "In our tests the cohesive energies of 22 transition metals missed by 0.4 eV per atom on average, and a compound carries its elements' errors in proportion.", "The formation energy is relative to bcc Ba, ferromagnetic bcc Fe and grey As.", "Our list of phases has no other structure of this formula, so none was compared.", "r²SCAN puts the magnetic metals Cr, Fe and Co too low in energy beside many of their compounds, so one that has been made can seem unstable, most of all where that element is among its competing phases. In our tests, the formation energies of CoSb, Co₂P, Zr₂Co, HfCo₂, FeGe, FeSi and Cr₃Si lay about 0.1 to 0.2 eV per atom above measured ones, but those of Pt's alloys with Cr or Fe (CrPt₃, FePt, FePt₃ and Fe₃Pt) lay about as far below.", "r²SCAN+rVV10 can give a metal moments that are too large, or that the real one lacks, and can choose the wrong order."], "caution": "Some of these results are doubtful; see the notes after them.", "structure": {"cell": {"a": 6.939, "b": 13.45, "c": 6.353}, "sites": [["Ba", "8j", 0.1885, 0.3583, 0], ["Fe", "4a", 0, 0, 0.25], ["As", "8j", 0.1972, 0.1047, 0]], "relaxed_in": "r²SCAN+rVV10", "before_relaxation": {"source": "a calculated one from the Open Quantum Materials Database", "space_group": "Ibam", "cell": {"a": 7.001, "b": 13.608, "c": 6.346}, "sites": [["Ba", "8j", 0.1925, 0.3587, 0], ["Fe", "4a", 0, 0, 0.25], ["As", "8j", 0.193, 0.1028, 0]]}}, "values": {"formation_energy_eV_per_atom": -0.993, "energy_above_hull_meV_per_atom": 61, "cohesive_energy_eV_per_atom": 4.09, "band_gap_eV": 0.0, "states_at_fermi_level_per_eV_per_atom": 0.08, "unenhanced_sommerfeld_coefficient_mJ_per_K2_per_mol_of_atoms": 0.18, "density_g_per_cm3": 5.38, "volume_Å3_per_atom": 29.65, "magnetic_order": "antiferromagnetic", "kind_of_order_is_decided_in_this_method": false, "net_moment_μB_per_formula_unit": 0.0, "dimensions_of_bonding": 3, "is_polar": false, "nearest_neighbours_Å": {"Fe–As": 2.53, "Ba–Fe": 3.29}, "neighbours": {"Ba": "2 Fe at 3.29 Å, 6 As at 3.31 to 3.56 Å and 2 Ba at 4.12 Å [BaAs₆ octahedron, angles 69 to 102°]", "Fe": "4 As at 2.53 Å, 2 Fe at 3.18 Å and 4 Ba at 3.29 Å [FeAs₄ tetrahedron, angles 102 to 114°]", "As": "2 Fe at 2.53 Å (78° apart) and 6 Ba at 3.31 to 3.56 Å"}, "lowest_mixture_of_other_formulas": [{"formula": "Ba5As4", "space_group": "Cmce", "share_of_atoms": 0.6, "formation_energy_eV_per_atom": -1.375, "structure_is_by_analogy": true}, {"formula": "BaFe2As2", "space_group": "I4/mmm", "share_of_atoms": 0.333, "formation_energy_eV_per_atom": -0.69, "structure_is_from": "the Materials Project"}, {"formula": "Fe", "share_of_atoms": 0.067}], "energy_above_that_mixture_meV_per_atom": 61}, "notes_on_the_results": {"notes": ["The states at the Fermi level are averaged over about 0.1 eV. Its bands overlap so little that this average may be what gives it most of them, so they and the Sommerfeld coefficient are only rough.", "Through its 6 As, Ba shares faces with 2 Fe, edges with 12 Ba, and corners with 6 Ba (Ba–As–Ba 147 to 168°) and 6 Fe. Through its 4 As, Fe shares faces with 4 Ba, edges with 2 Fe, and corners with 12 Ba.", "The magnetic order is undecided, since the lowest states are too close to rank with confidence.", "It has no gap, as the valence and conduction bands overlap, by at least 0.12 eV.", "Its bands, in r²SCAN+rVV10, touch or overlap only slightly, and that functional can close a real gap."], "on_the_method": {"known_error": "On compounds with a large volume per atom in our tests, it missed measured formation enthalpies by 0.06 eV per atom and volumes by 1.7% on average. Its competing phases and elements may have used any of our builds. Put on one zero, their energies agreed within 0.13 meV per atom in nine of ten, but about one magnetic run in fifty ended in another state."}}, "run_times": {"relaxation_and_ground_state": ["The learned potential PET-OMat, first guess at the structure, which DFT may not use (10 atoms): 11 s on 4 vCPUs (AMD EPYC).", "r²SCAN+rVV10 single point, 2 runs (10 atoms): 11 s (32 k-points, spin-polarised) and 12 s (147 k-points, light settings) on 4 vCPUs (AMD EPYC).", "r²SCAN+rVV10 single point, 12 runs (spin-polarised): from 7 s (10 atoms, 147 k-points, light settings) to 44 s (20 atoms, 108 k-points, light settings) on 16 vCPUs (AMD EPYC), summing to 4.2 min.", "r²SCAN+rVV10 relaxation (10 atoms, 128 k-points, spin-polarised, 6 steps): 24 s on 16 vCPUs (AMD EPYC).", "r²SCAN+rVV10 single point, 2 runs (spin-polarised, light settings): 16 s (10 atoms, 147 k-points) and 29 s (20 atoms, 72 k-points) on 16 vCPUs.", "r²SCAN+rVV10 single point with band energies, 3 runs (20 atoms, 160 k-points, spin-polarised): from 30 s (bands at 6 k-points) to 76 s (bands at 99 k-points) on 16 vCPUs (AMD EPYC), summing to 2.4 min.", "Together these used 2.1 vCPU-hours."]}}